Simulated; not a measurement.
{"material": "amorphous SiO₂/largely crystalline HfO₂ with an oxide layer of 50% Nb and 50% Sn", "family": "dipole layers between amorphous silica and largely crystalline hafnia", "design": {"dopant": "Sn", "codopant": "Nb", "share": 50}, "added_cations_1e14_per_cm2": {"Nb": 3.63, "Sn": 3.63}, "method": "Learned potentials made this structure. NEP89 quenched the two films, and PET-MAD relaxed them, and then, with every mass set to 25 u, melted the middle of the stack at 5000 K, held it at 3200 K for 4.5 ps, cooled it to 1400 K in 9 ps and then to 100 K, and relaxed it. r²SCAN at 500 eV (PAW, Γ point, dipole correction) then relaxed it for up to 12 steps, towards 0.12 eV/Å. Atoms tagged 0 stayed where the potentials put them, and those tagged 2 moved as one body. The undoped stacks' and crystalline oxides' values were calculated beforehand in the DFT code, with the same PAW files. A threshold shift is the vacuum step of a blank, which is the same stack with a layer of HfO₂, less this stack's.", "check_against_measurements": "This method missed its check: for six elements, differences between mean shifts were 0.32 V off, where 0.25 was allowed and predicting no change gives 0.44. That supports a large change's direction, and not its size. The other quantities are unchecked. No measured shift was compared for Nb. No measured shift was compared for Sn.", "limits": "There is no silicon channel, gate metal or fixed charge, and the layer was put at the interface by hand. The potentials have no explicit long-range electrostatics. PET-MAD's energies favour large dipoles more than r²SCAN's do, so it probably exaggerates differences between layers. The slab's free faces can set its gap. The melt's height is fixed by an assumed volume for each oxide, which the added thickness mostly repeats.", "note": "This is one small glass. Its step scatters from glass to glass by 0.6 to 1.2 V, depending on the layer, so only the mean of many is a prediction. A state's shares are as the DFT code divides it among the atoms, and another division would give other shares.", "zero_of_the_shifts": "The blank only adds HfO₂ to HfO₂, which should shift nothing, yet its vacuum step lies 0.26 ± 0.05 V from that of the stack with no layer, for an unknown cause. So the zero of these shifts is unsure by about that much, and those from the blank were mostly more negative than the measured ones. This layer's mean shift is negative from the blank and positive from the stack with no layer, so the calculation doesn't show which way it moves a threshold.", "threshold_shift_of_all_cells_V": {"mean": -0.095, "standard_error": 0.073, "cells": 119, "mean_from_the_stack_with_no_layer": 0.182}, "r2SCAN": {"vacuum_step_hafnia_less_silica_eV": -2.374, "slab_gap_eV": 3.222, "highest_filled_state_shares": {"Si": 0.0, "O": 0.95, "Hf": 0.03, "Sn": 0.01, "Nb": 0.0}, "lowest_empty_state_shares": {"Si": 0.0, "O": 0.43, "Hf": 0.1, "Sn": 0.21, "Nb": 0.26}, "threshold_shift_V": 0.981, "largest_force_left_eV_per_angstrom": 0.096, "dopants": {"Nb": {"effective_coordination_number": 4.34, "oxygen_bond_angstrom": 1.909, "share_of_its_oxygens_on_Si": 0.11, "share_of_its_oxygens_on_Hf": 0.61}, "Sn": {"effective_coordination_number": 4.52, "oxygen_bond_angstrom": 1.998, "share_of_its_oxygens_on_Si": 0.41, "share_of_its_oxygens_on_Hf": 0.35}}, "Si_O_Si_bridges": 43, "oxygens_on_one_Si": 10, "O_O_bonds": 0}, "structure_from_the_learned_potentials": {"cell_angstrom": [10.5, 10.5, 30.0], "elements": "Si O O O O O O O O O Si Si O Si O O O O O Si O O Si Si Si O O Si O O O O O Si Si Si Si O O O Si O Si O O Si O Si O O O O O O O Si Si O O Si O Si Si O O Si O O O O O Si Hf Hf O Hf Hf O O O Hf O Hf O O O O O O O O O O O Hf Hf O O O O O O O O O O O Hf O O O Hf O Hf Hf O Hf O O Hf O Hf Hf O O Hf O O Hf O O Hf Hf O Hf O O O Hf O Hf O O Hf Sn O Sn Nb O O O O Nb Nb O O O O O O O O O O O Nb O Sn O Sn", "tags": "01001000000011111010000110011010001111010101011010101011001001100001111011121212221222222221112211222112122112121211121212221112211121211112122111111111111111111111111111", "positions_angstrom": [[1.001, 0.464, 6.488], [0.688, 9.301, 10.325], [0.733, 9.462, 5.862], [10.414, 1.648, 6.147], [2.708, 8.873, 11.99], [9.079, 9.995, 8.826], [3.467, 5.588, 7.7], [7.79, 6.24, 5.5], [2.524, 7.428, 5.875], [0.857, 7.606, 7.813], [3.625, 1.691, 6.952], [9.263, 5.832, 6.083], [10.424, 2.652, 12.855], [4.064, 9.741, 11.953], [8.603, 0.863, 12.284], [7.659, 3.337, 12.967], [7.682, 6.47, 11.25], [1.061, 4.887, 8.05], [0.665, 0.079, 12.606], [0.24, 6.236, 8.443], [2.949, 3.075, 7.439], [9.174, 3.035, 8.18], [0.988, 7.881, 6.211], [9.094, 5.747, 10.859], [4.406, 3.567, 10.642], [4.939, 6.402, 5.552], [7.831, 2.153, 6.122], [10.244, 1.285, 12.055], [10.315, 6.442, 9.998], [4.55, 7.909, 7.632], [4.87, 2.158, 10.025], [6.599, 3.22, 8.18], [0.977, 0.293, 8.094], [2.572, 4.368, 8.313], [7.507, 2.09, 11.988], [0.04, 10.472, 9.393], [9.843, 7.842, 13.928], [7.54, 9.193, 10.711], [10.41, 6.859, 5.49], [5.457, 6.191, 12.591], [3.802, 6.824, 6.667], [7.66, 2.369, 10.414], [9.294, 2.764, 6.556], [8.434, 4.689, 9.851], [5.089, 1.95, 6.284], [6.104, 6.098, 11.104], [3.073, 4.116, 9.854], [7.906, 3.385, 9.157], [0.389, 8.004, 12.704], [3.947, 0.714, 8.185], [5.307, 9.046, 12.697], [9.305, 6.053, 7.707], [10.43, 1.266, 10.416], [6.349, 5.993, 7.662], [5.648, 4.613, 10.557], [4.63, 1.877, 13.002], [7.565, 9.588, 9.156], [6.233, 4.165, 5.725], [8.324, 8.004, 13.353], [6.339, 5.727, 6.055], [6.504, 0.295, 8.93], [4.989, 0.674, 9.396], [1.125, 9.178, 11.89], [2.498, 0.951, 6.04], [7.126, 8.416, 8.137], [6.422, 2.822, 6.593], [9.533, 4.225, 5.831], [9.829, 5.262, 12.19], [5.561, 7.111, 9.942], [6.096, 1.368, 12.381], [4.474, 10.051, 10.418], [5.906, 7.376, 8.367], [1.771, 2.956, 20.434], [8.904, 3.106, 20.376], [4.955, 4.602, 15.589], [8.831, 7.101, 24.081], [5.426, 7.936, 20.479], [1.827, 8.355, 22.496], [3.57, 9.472, 20.822], [1.831, 0.38, 22.691], [3.58, 9.767, 22.98], [5.33, 8.355, 22.498], [8.92, 6.179, 16.501], [0.083, 5.951, 24.504], [3.58, 3.144, 24.452], [8.83, 5.628, 22.695], [0.08, 8.391, 24.453], [5.328, 3.104, 22.495], [7.076, 3.143, 24.451], [7.08, 8.393, 24.456], [3.581, 0.704, 24.505], [5.371, 7.432, 15.39], [3.527, 4.258, 20.829], [3.811, 9.256, 17.045], [3.58, 4.516, 22.98], [0.08, 9.766, 22.983], [0.365, 5.397, 17.062], [9.579, 3.849, 18.628], [0.081, 3.143, 24.449], [7.079, 0.704, 24.51], [1.831, 3.106, 22.495], [7.221, 9.597, 20.779], [0.071, 4.356, 20.866], [3.581, 5.953, 24.507], [9.185, 6.814, 18.571], [8.829, 8.355, 22.498], [5.332, 0.38, 22.691], [8.327, 2.871, 17.162], [1.928, 6.814, 18.871], [5.329, 5.63, 22.692], [10.093, 6.475, 14.761], [7.08, 9.766, 22.985], [3.198, 1.704, 20.094], [1.832, 7.1, 24.078], [5.178, 3.023, 20.239], [5.59, 1.232, 19.547], [7.099, 0.031, 18.956], [8.829, 0.379, 22.696], [9.006, 9.593, 18.781], [5.331, 1.851, 24.079], [3.714, 6.873, 20.649], [8.83, 1.851, 24.08], [5.33, 7.101, 24.081], [7.078, 5.954, 24.505], [5.372, 9.286, 19.005], [3.751, 0.138, 18.838], [6.417, 2.377, 16.796], [0.081, 0.704, 24.506], [1.831, 1.853, 24.078], [1.826, 9.799, 18.905], [0.118, 9.529, 20.822], [1.883, 8.26, 20.39], [7.079, 4.517, 22.98], [0.08, 1.777, 20.469], [0.081, 4.516, 22.979], [7.888, 5.404, 14.638], [7.023, 3.834, 20.722], [0.124, 7.041, 20.686], [8.87, 8.052, 20.304], [1.833, 5.631, 22.688], [0.211, 5.677, 19.153], [3.576, 8.394, 24.45], [8.829, 3.105, 22.496], [3.576, 5.59, 19.091], [5.98, 5.801, 14.437], [1.855, 4.188, 18.788], [7.228, 9.455, 12.602], [4.685, 2.848, 16.339], [7.288, 10.303, 14.417], [4.981, 6.88, 18.316], [3.654, 0.654, 12.663], [6.621, 9.853, 17.067], [5.322, 8.315, 17.022], [8.324, 9.75, 15.815], [7.732, 4.73, 17.071], [3.85, 1.49, 17.373], [9.825, 3.411, 15.663], [7.148, 7.021, 20.48], [9.946, 9.11, 15.012], [2.509, 3.484, 16.157], [0.693, 1.801, 17.8], [8.193, 1.768, 19.04], [4.682, 2.087, 14.596], [4.737, 3.967, 18.532], [7.927, 7.881, 16.379], [0.938, 3.518, 16.964], [8.813, 0.846, 16.617], [9.317, 4.169, 13.725], [4.162, 3.239, 12.232], [0.089, 0.292, 19.1]]}, "structure_after_r2SCAN": {"cell_angstrom": [10.5, 10.5, 30.0], "elements": "Si O O O O O O O O O Si Si O Si O O O O O Si O O Si Si Si O O Si O O O O O Si Si Si Si O O O Si O Si O O Si O Si O O O O O O O Si Si O O Si O Si Si O O Si O O O O O Si Hf Hf O Hf Hf O O O Hf O Hf O O O O O O O O O O O Hf Hf O O O O O O O O O O O Hf O O O Hf O Hf Hf O Hf O O Hf O Hf Hf O O Hf O O Hf O O Hf Hf O Hf O O O Hf O Hf O O Hf Sn O Sn Nb O O O O Nb Nb O O O O O O O O O O O Nb O Sn O Sn", "tags": "01001000000011111010000110011010001111010101011010101011001001100001111011121212221222222221112211222112122112121211121212221112211121211112122111111111111111111111111111", "positions_angstrom": [[1.001, 0.464, 6.488], [0.707, 9.313, 10.296], [0.733, 9.462, 5.862], [10.414, 1.648, 6.147], [2.713, 8.885, 11.991], [9.079, 9.995, 8.826], [3.467, 5.588, 7.7], [7.79, 6.24, 5.5], [2.524, 7.428, 5.875], [0.857, 7.606, 7.813], [3.625, 1.691, 6.952], [9.263, 5.832, 6.083], [10.432, 2.676, 12.807], [4.073, 9.746, 11.955], [8.636, 0.868, 12.255], [7.678, 3.338, 12.962], [7.68, 6.475, 11.24], [1.061, 4.887, 8.05], [0.695, 0.105, 12.576], [0.24, 6.236, 8.443], [2.949, 3.075, 7.439], [9.174, 3.035, 8.18], [0.988, 7.881, 6.211], [9.093, 5.765, 10.834], [4.412, 3.577, 10.614], [4.939, 6.402, 5.552], [7.831, 2.153, 6.122], [10.268, 1.302, 12.016], [10.313, 6.462, 9.99], [4.55, 7.909, 7.632], [4.885, 2.169, 10.008], [6.599, 3.22, 8.18], [0.977, 0.293, 8.094], [2.572, 4.368, 8.313], [7.539, 2.094, 11.973], [0.038, 10.478, 9.377], [9.839, 7.867, 13.86], [7.551, 9.184, 10.71], [10.41, 6.859, 5.49], [5.45, 6.2, 12.556], [3.802, 6.824, 6.667], [7.68, 2.369, 10.406], [9.294, 2.764, 6.556], [8.431, 4.695, 9.845], [5.089, 1.95, 6.284], [6.104, 6.106, 11.071], [3.069, 4.12, 9.854], [7.906, 3.385, 9.157], [0.355, 8.029, 12.624], [3.947, 0.714, 8.185], [5.316, 9.045, 12.702], [9.305, 6.053, 7.707], [10.445, 1.28, 10.384], [6.349, 5.993, 7.662], [5.656, 4.621, 10.532], [4.668, 1.89, 12.956], [7.565, 9.588, 9.156], [6.233, 4.165, 5.725], [8.292, 8.013, 13.356], [6.339, 5.727, 6.055], [6.504, 0.295, 8.93], [4.993, 0.681, 9.39], [1.138, 9.202, 11.855], [2.498, 0.951, 6.04], [7.126, 8.416, 8.137], [6.422, 2.822, 6.593], [9.533, 4.225, 5.831], [9.839, 5.299, 12.166], [5.553, 7.13, 9.938], [6.127, 1.362, 12.341], [4.486, 10.065, 10.427], [5.906, 7.376, 8.367], [2.1, 3.101, 20.3], [9.234, 3.257, 20.241], [5.028, 4.734, 15.56], [9.167, 7.249, 23.946], [5.733, 8.02, 20.362], [2.164, 8.504, 22.362], [3.905, 9.594, 20.69], [2.167, 0.529, 22.556], [3.916, 9.916, 22.845], [5.666, 8.504, 22.364], [9.034, 6.311, 16.474], [0.419, 6.1, 24.37], [3.916, 3.293, 24.317], [9.166, 5.777, 22.56], [0.416, 8.539, 24.318], [5.665, 3.253, 22.36], [7.412, 3.292, 24.316], [7.416, 8.542, 24.321], [3.918, 0.853, 24.37], [5.505, 7.522, 15.31], [3.848, 4.402, 20.695], [4.168, 9.379, 16.998], [3.917, 4.664, 22.845], [0.416, 9.914, 22.848], [0.566, 5.53, 16.928], [9.919, 3.959, 18.492], [0.417, 3.291, 24.315], [7.415, 0.852, 24.375], [2.167, 3.254, 22.36], [7.584, 9.752, 20.677], [0.399, 4.512, 20.73], [3.917, 6.102, 24.373], [9.474, 6.974, 18.469], [9.166, 8.504, 22.364], [5.668, 0.528, 22.556], [8.504, 3.004, 17.066], [2.241, 6.945, 18.716], [5.665, 5.778, 22.557], [10.105, 6.514, 14.692], [7.416, 9.914, 22.85], [3.512, 1.834, 20.0], [2.168, 7.249, 23.944], [5.496, 3.157, 20.111], [5.891, 1.362, 19.418], [7.414, 0.172, 18.863], [9.165, 0.528, 22.561], [9.327, 9.752, 18.638], [5.667, 1.999, 23.944], [3.992, 6.991, 20.53], [9.166, 2.0, 23.945], [5.666, 7.249, 23.946], [7.415, 6.103, 24.37], [5.742, 9.382, 18.93], [4.092, 0.241, 18.738], [6.63, 2.522, 16.612], [0.417, 0.852, 24.371], [2.168, 2.001, 23.944], [2.148, 9.922, 18.793], [0.435, 9.684, 20.693], [2.21, 8.371, 20.255], [7.415, 4.665, 22.845], [0.404, 1.918, 20.333], [0.417, 4.665, 22.845], [7.926, 5.377, 14.666], [7.344, 3.972, 20.599], [0.454, 7.196, 20.542], [9.189, 8.206, 20.187], [2.169, 5.779, 22.554], [0.521, 5.824, 18.997], [3.912, 8.543, 24.316], [9.166, 3.254, 22.362], [3.872, 5.709, 18.952], [6.06, 5.878, 14.366], [2.146, 4.317, 18.641], [7.222, 9.479, 12.58], [4.866, 2.948, 16.241], [7.363, 10.379, 14.36], [5.312, 6.986, 18.253], [3.685, 0.659, 12.678], [6.829, 10.094, 16.992], [5.668, 8.409, 16.931], [8.445, 9.897, 15.743], [7.929, 4.866, 17.163], [4.049, 1.637, 17.325], [9.954, 3.523, 15.574], [7.485, 7.163, 20.404], [9.999, 9.116, 14.95], [2.666, 3.57, 16.018], [0.915, 1.888, 17.641], [8.454, 1.936, 18.932], [4.792, 2.15, 14.537], [5.02, 4.072, 18.416], [7.929, 8.0, 16.417], [1.113, 3.636, 16.837], [9.011, 0.987, 16.463], [9.344, 4.193, 13.674], [4.176, 3.244, 12.202], [0.427, 0.426, 18.976]]}, "run_times": ["melt and quench of 2 cells with the learned potential PET-MAD, 64 runs (170 atoms): 2,131 to 8,545 s each on 4 vCPUs (AMD EPYC, Intel Xeon).", "r²SCAN relaxation, 128 runs (170 atoms): 104 to 881 s each on 16 vCPUs (AMD EPYC, Intel Xeon).", "HSE06 single point, 3 runs (170 atoms): 659 to 1,040 s each on 16 vCPUs (AMD EPYC, Intel Xeon)."]}